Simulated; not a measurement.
{"formula": "Sc2OCl2", "space_group": "C2/m", "property": "magnetic ground state among collinear orders", "method": {"name": "r²SCAN+rVV10", "program": "dft", "known_error": "On insulators without a U in our tests, it told rightly whether a magnet has a net moment or is an antiferromagnet in 124 of 135, missed measured ordered moments by 0.4 μB on average, and gave an order to 9 of 22 that really have none. Its competing phases and elements may have used any of our builds. Put on one zero, their energies agreed within 0.13 meV per atom in nine of ten, but about one magnetic run in fifty ended in another state."}, "notes": ["The moments are spins alone, and a site's is that within a sphere whose radius is about 0.4 of its atom's shortest bond.", "A label such as Sc1 counts that element's sites, in the structure's order."], "caution": "Some of these results are doubtful; see the notes after them.", "structure": {"cell": {"a": 17.978, "b": 3.545, "c": 6.177, "beta": 96.58}, "sites": [["Sc", "4i", 0.1753, 0, 0.3844], ["Sc", "4i", 0.3219, 0, 0.0936], ["O", "4i", 0.2071, 0, 0.0776], ["Cl", "4i", 0.0898, 0, 0.6917], ["Cl", "4i", 0.4182, 0, 0.798]], "relaxed_in": "r²SCAN+rVV10", "starting_structure": "a calculated one from the Alexandria database"}, "values": {"magnetic_order": "ferrimagnetic", "kind_of_order_is_decided_in_this_method": false, "net_moment_μB_per_formula_unit": 0.0, "site_moments_μB": {"Sc1": 0.07, "Sc2": -0.08}, "list_of_orders": [{"order": "weak moments", "energy_meV_per_magnetic_atom": -27}, {"order": "spins opposed in half of the Sc1–Sc1 pairs at 3.42 Å, half at 5.98 Å and none at 6.61 Å", "energy_meV_per_magnetic_atom": -19.8}, {"order": "spins opposed in half of the Sc1–Sc1 pairs at 3.42 Å, half at 5.98 Å and all at 6.61 Å", "energy_meV_per_magnetic_atom": -19.7}, {"order": "no moments", "energy_meV_per_magnetic_atom": -10.3}, {"order": "parallel spins (0.2 μB on Sc)", "energy_meV_per_magnetic_atom": 0}]}, "ground_state": {"method": "r²SCAN+rVV10", "program": "dft", "energy_above_hull_meV_per_atom": 13}, "notes_on_the_results": {"notes": ["By their coarse meshes of k-points, the list's energies can be several meV off.", "The magnetic order is undecided, since a rougher run with opposed spins, which are slight within the atomic spheres, ended near or below parallel spins and wasn't followed up. The values are for the lowest of the other states. Spins are parallel out to 3.24 Å, and opposed in all of the Sc1–Sc2 pairs at 3.35 Å and in none of the Sc1–Sc1 pairs at 3.39 Å.", "This is the lowest state, but for one that is told of below, found from 13 collinear starts. The list's distances and energies, per Sc, are from rougher runs with fewer k-points, on the structure relaxed from parallel spins. With the two compared states relaxed and with the full k-points, the best other state whose large spins aren't parallel (spins opposed in half of the pairs at 3.42 Å, half at 5.98 Å and none at 6.61 Å) lies 5.2 meV per Sc higher. The list leaves out further states, from −3.4 up. In the list, the state at 0 is a metal. One rougher run, whose opposed spins are slight within the atomic spheres, ended 27 meV per Sc below parallel spins, and isn't counted among the other states. So parallel spins may lead by less or not at all.", "In r²SCAN+rVV10, a gap as narrow as this crystal's is often half the real one, or less."]}}